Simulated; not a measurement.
{"formula": "LiPbNpCl6", "space_group": "P-31c", "property": "effective masses", "method": {"name": "r²SCAN+rVV10 without spin–orbit coupling or phonons, as the bare bands' conductivity masses, averaged over each edge's carriers at 300 K", "program": "The DFT code and BoltzTraP2 26.3.1"}, "notes": ["A carrier's mass is the harmonic mean over directions.", "The distance to the next band is the least at one k-point, among the states within 0.1 eV of the edge.", "The masses are averaged over magnetic domains.", "The moments are held in their order, which a real crystal may have lost at 300 K. Another order, even of nearly the same energy, can halve or double a heavy mass.", "Values are capped at 50 mₑ. A heavier mass is only rough, and the interpolation's noise can make it far too light.", "In reality an actinide's 5f bands are much changed by spin–orbit coupling and by correlation, which are left out, so the figures for any edge that is made of them are only a rough guide.", "The remaining notes are on the crystal's structure and ground state.", "A partly filled 5f shell has several states in r²SCAN, and a calculation can end in one that is up to 0.1 eV per atom above the lowest, with another gap and another ranking of the magnetic orders.", "The ground state's moments on neptunium are the spins alone, without the orbital moments that spin–orbit coupling brings. The real moments on neptunium, and their order, may be quite different, or they may vanish.", "r²SCAN puts the filled 5f levels of neptunium too high and the empty ones too low, so the real gap may be much wider than r²SCAN's, as it was by 1.5 to 2 eV in our tests of three dioxides.", "With spin–orbit coupling a gap in r²SCAN+rVV10 is usually too narrow, so it needn't be nearer the real one than the gap without.", "r²SCAN+rVV10 can choose the wrong magnetic order, or give one to a crystal that really has none."], "caution": "Some of these results are doubtful; see the notes after them.", "structure": {"cell": {"a": 6.79, "c": 12.369}, "sites": [["Li", "2c", "1/3", "2/3", 0.25], ["Pb", "2b", 0, 0, 0], ["Np", "2d", "2/3", "1/3", 0.25], ["Cl", "12i", 0.0199, 0.3634, 0.1299]], "relaxed_in": "r²SCAN+rVV10", "starting_structure": "a calculated one from the Alexandria database"}, "values": {"electron_mass_mₑ": "over 50", "electron_masses_by_direction_mₑ": {"in the ab plane": "over 50", "along c": "over 50"}, "electron_density_of_states_mass_mₑ": 20, "effective_density_of_conduction_states_at_300_K_per_cm3": 2.3e+21, "distance_to_the_next_conduction_band_of_its_spin_eV": 0.0, "hole_mass_mₑ": "over 50", "hole_masses_by_direction_mₑ": {"in the ab plane": "over 50", "along c": "over 50"}, "hole_density_of_states_mass_mₑ": 20, "effective_density_of_valence_states_at_300_K_per_cm3": 2.3e+21, "distance_to_the_next_valence_band_of_its_spin_eV": 0.0}, "ground_state": {"method": "r²SCAN+rVV10", "program": "dft", "energy_above_hull_meV_per_atom": 80, "magnetic_order": "antiferromagnetic", "kind_of_order_is_decided_in_this_method": false}, "notes_on_the_results": {"notes": ["Electrons: 170 mₑ in the ab plane and 230 along c, with a harmonic mean of 190. Their density-of-states mass, with all bands and valleys, is 20.4 mₑ. At the edge's own wavevector, the next band of its spin lies 0.01 eV higher. Among the states within 0.1 eV of the edge, that vertical distance falls to zero.", "Holes: 230 mₑ in the ab plane and 54 along c, with a harmonic mean of 110. Their density-of-states mass, with all bands and valleys, is 20.0 mₑ. At the edge's own wavevector, the next band of its spin lies 0.03 eV lower. Among the states within 0.1 eV of the edge, that vertical distance falls to zero.", "The gap of these bands, 1.89 eV, is well under HSE06's, 3.65, so their edges may be other states than the real ones, or have other shapes.", "The magnetic cell is twice as large as the crystal's primitive cell. That folds the bands, so the next band can be the same one, brought from another wavevector.", "The interpolation failed our checks on a uniform k-mesh of 54 points, so these masses are from one of 400, with any finer points near the band edges.", "The remaining notes are on the crystal's structure and ground state.", "The magnetic order is undecided, since the states that were compared may fill their orbitals differently.", "An earlier run with moments ended about 60 meV per atom below the ground state that is given, in a state of the electrons that the final runs didn't find again. So the crystal's energy is probably too high by about that, and the differences between its magnetic orders are in doubt.", "In its magnetic order, a distortion strains the crystal by up to 0.9% and shifts atoms by up to 0.04 Å, which is averaged out in the structure that is given.", "The ground state's band edges weren't searched for again with spin–orbit coupling, so its gap with that may be too wide."], "on_the_method": {"known_error": "We have no test on magnets or on bands as narrow as its electrons' and holes', whose masses depend strongly on the functional, and whose real carriers often hop as small polarons."}}, "run_times": {"this_property": ["r²SCAN+rVV10 single point with band energies, 16 runs (36 atoms, 54 k-points, spin-polarised): from 3.7 min (bands at 32 k-points) to 21 min (bands at 123 k-points) on 16 vCPUs, summing to 2.8 h.", "BoltzTraP2, band interpolation and Boltzmann transport, 3 runs (36 atoms, 28 bands): from 4 s (20 irreducible k-points) to 17 s (461 irreducible k-points) on 4 vCPUs, summing to 25 s.", "Together these used 45 vCPU-hours."]}}